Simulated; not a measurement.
{"formula": "Mg2Ga5Al2", "space_group": "P-1", "property": "Bader charges", "method": {"name": "r²SCAN, with Bader's analysis of the density", "program": "our DFT code", "known_error": "In our tests on over 100 crystals, our DFT code's and VASP's mean charges of an element differed by 0.01 e in the median, and by about 0.3 e at most, in perchlorates, where our DFT code's match a calculation with all the electrons."}, "notes": ["Sites are numbered by element in the order of the structure's list, and are given only where an element's atoms differ by 0.05 e or more.", "A Bader charge is not an oxidation state: in a salt it's usually smaller, and in an alloy it also counts how the atoms share the space.", "Our own script averages the atoms' charges, and gives any maximum of the density on a bond between two like atoms of a non-metal or metalloid to those atoms.", "Electrons between the atoms, as in an electride, count as an atom's unless the density has a maximum there.", "The remaining notes are on the crystal's structure and ground state.", "The crystal's structure is within 0.1 Å of space group C2/m."], "structure": {"cell": {"a": 3.012, "b": 6.376, "c": 9.527, "alpha": 102.92, "beta": 98.91, "gamma": 103.51}, "sites": [["Mg", "2i", 0.3997, 0.698, 0.1023], ["Ga", "1a", 0, 0, 0], ["Ga", "2i", 0.1862, 0.599, 0.7721], ["Ga", "2i", 0.4125, 0.2284, 0.5917], ["Al", "2i", 0.1941, 0.0871, 0.3047]], "relaxed_in": "r²SCAN", "starting_structure": "a calculated one from the Alexandria database"}, "values": {"mean_charges_e": {"Mg": 1.5, "Ga": -0.87, "Al": 0.68}, "charges_of_unlike_sites_e": {"Ga1": -1.24, "Ga2": -0.99, "Ga3": -0.57}, "mean_basin_volumes_Å3": {"Mg": 6.6, "Ga": 25.2, "Al": 14.9}}, "ground_state": {"method": "r²SCAN", "program": "our DFT code", "energy_above_hull_meV_per_atom": 145, "magnetic_order": "none"}, "run_times": {"this_property": ["Our DFT code, r²SCAN single point with Bader charges (9 atoms, 624 k-points): 10 s on 16 vCPUs (AMD EPYC)."]}}